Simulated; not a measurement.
{"formula": "C7H3NO4Pb", "space_group": "P2_1/c", "property": "Bader charges", "method": {"name": "r²SCAN+rVV10, with Bader's analysis of the density", "program": "our DFT code", "known_error": "In our tests on over 100 crystals, our DFT code's and VASP's mean charges of an element differed by 0.01 e in the median, and by about 0.3 e at most, in perchlorates, where our DFT code's match a calculation with all the electrons."}, "notes": ["Sites are numbered by element in the order of the structure's list, and are given only where an element's atoms differ by 0.05 e or more.", "A Bader charge is not an oxidation state: in a salt it's usually smaller, and in an alloy it also counts how the atoms share the space.", "Our own script averages the atoms' charges, and gives any maximum of the density on a bond between two like atoms of a non-metal or metalloid to those atoms.", "The values leave out spin–orbit coupling.", "The remaining notes are on the crystal's structure and ground state.", "The gap in r²SCAN+rVV10 is typically 20 to 30% too narrow, by our tests."], "structure": {"cell": {"a": 9.622, "b": 5.543, "c": 14.976, "beta": 115.32}, "sites": [["Pb", "4e", 0.0026, 0.2465, 0.1159], ["C", "4e", 0.1961, 0.2452, 0.4638], ["C", "4e", 0.2135, 0.5934, 0.7604], ["C", "4e", 0.2863, 0.1281, 0.9164], ["C", "4e", 0.2979, 0.6942, 0.3223], ["C", "4e", 0.42, 0.2256, 0.9176], ["C", "4e", 0.436, 0.6134, 0.3243], ["C", "4e", 0.4987, 0.0996, 0.8739], ["O", "4e", 0.0771, 0.1454, 0.9603], ["O", "4e", 0.0907, 0.5259, 0.7657], ["O", "4e", 0.2394, 0.0422, 0.5007], ["O", "4e", 0.2635, 0.4987, 0.7045], ["N", "4e", 0.2287, 0.5793, 0.3707], ["H", "4e", 0.3938, 0.667, 0.6231], ["H", "4e", 0.4616, 0.1027, 0.4524], ["H", "4e", 0.492, 0.7142, 0.2871]], "relaxed_in": "r²SCAN+rVV10", "starting_structure": "a measured one from the Crystallography Open Database"}, "values": {"mean_charges_e": {"Pb": 1.47, "C": 0.65, "O": -1.25, "N": -1.33, "H": 0.12}, "charges_of_unlike_sites_e": {"C1": 1.75, "C2": 1.73, "C3": 0.55, "C4": 0.53, "C5": 0.0, "C6": -0.01, "C7": -0.01}, "mean_basin_volumes_Å3": {"Pb": 24.7, "C": 8.3, "O": 16.4, "N": 12.7, "H": 5.6}}, "ground_state": {"method": "r²SCAN+rVV10", "program": "our DFT code", "energy_above_hull_meV_per_atom": 183, "magnetic_order": "none"}, "run_times": {"this_property": ["Our DFT code, r²SCAN+rVV10 single point with Bader charges (64 atoms, 60 k-points): 44 s on 16 vCPUs (AMD EPYC)."]}}